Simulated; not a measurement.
{"formula": "PdTi2S6", "space_group": "P-1", "property": "relaxed structure and formation energy", "method": {"name": "r²SCAN+rVV10", "program": "dft", "known_error": "On layered crystals in our tests, it missed measured formation enthalpies by 0.08 eV per atom and volumes by 1.9% on average. Its competing phases and elements may have used any of our builds. Put on one zero, their energies agreed within 0.13 meV per atom in nine of ten, but about one magnetic run in fifty ended in another state."}, "notes": ["The hull is built from a list of measured and predicted phases of these elements, in the same method. Most of those were relaxed by a learned potential and then loosely by DFT, which in a few left the potential's cell as it was.", "In our tests the cohesive energies of 22 transition metals missed by 0.4 eV per atom on average, and a compound carries its elements' errors in proportion.", "A label such as S1 counts that element's sites, in the structure's order.", "Our list of phases has no other structure of this formula, so none was compared."], "caution": "Some of these results are doubtful; see the notes after them.", "structure": {"cell": {"a": 3.252, "b": 5.92, "c": 9.701, "alpha": 101.96, "beta": 97.04, "gamma": 104.46}, "sites": [["Pd", "1a", 0, 0, 0], ["Ti", "2i", 0.434, 0.0582, 0.7274], ["S", "2i", 0.0368, 0.8335, 0.4494], ["S", "2i", 0.1082, 0.3062, 0.8809], ["S", "2i", 0.1766, 0.2362, 0.2373]], "relaxed_in": "r²SCAN+rVV10", "before_relaxation": {"source": "a calculated one from the Alexandria database", "space_group": "P-1", "cell": {"a": 3.253, "b": 6.547, "c": 9.727, "alpha": 101.05, "beta": 96.76, "gamma": 103.59}, "sites": [["Pd", "1a", 0, 0, 0], ["Ti", "2i", 0.4237, 0.052, 0.7287], ["S", "2i", 0.0445, 0.8517, 0.4498], ["S", "2i", 0.0896, 0.2809, 0.8783], ["S", "2i", 0.1715, 0.2141, 0.234]]}}, "values": {"formation_energy_eV_per_atom": -1.005, "energy_above_hull_meV_per_atom": 121, "cohesive_energy_eV_per_atom": 4.64, "band_gap_eV": 0.51, "gap_is_direct": false, "least_direct_gap_eV": 0.61, "density_g_per_cm3": 3.77, "volume_Å3_per_atom": 19.32, "magnetic_order": "none", "dimensions_of_bonding": 2, "is_polar": false, "nearest_neighbours_Å": {"S–S": 2.1, "Pd–S": 2.32, "Ti–S": 2.4}, "neighbours": {"Pd": "4 S (2 at 2.32 and 2 at 2.35 Å) and 4 Ti (2 at 3.16 and 2 at 3.19 Å) [PdS₄ square, angles 81 to 99°]", "Ti": "7 S at 2.40 to 2.74 Å and 2 Pd at 3.16 and 3.19 Å", "S1": "1 S at 2.10 Å and 3 Ti (1 at 2.45, 1 at 2.64 and 1 at 2.74 Å)", "S2": "1 Pd at 2.32 Å and 2 Ti at 2.40 and 2.42 Å", "S3": "1 Pd at 2.35 Å and 2 Ti at 2.41 and 2.45 Å"}, "shortest_distances_of_other_pairs_Å": {"Pd–Pd": 3.25, "Ti–Ti": 3.25}, "lowest_mixture_of_other_formulas": [{"formula": "TiS3", "space_group": "P2_1/m", "share_of_atoms": 0.444, "formation_energy_eV_per_atom": -1.161, "structure_is_from": "the Materials Project"}, {"formula": "TiS2", "space_group": "P-3m1", "share_of_atoms": 0.333, "formation_energy_eV_per_atom": -1.515, "structure_is_from": "the Materials Project"}, {"formula": "PdS", "space_group": "P4_2/m", "share_of_atoms": 0.222, "formation_energy_eV_per_atom": -0.469, "structure_is_from": "the Materials Project"}], "energy_above_that_mixture_meV_per_atom": 121}, "notes_on_the_results": {"notes": ["DFT reaches this structure both by itself and after a learned potential has taken the relaxation's first steps. No distortion of lower symmetry was looked for, except any that an order of spins or orbitals brings, so the crystal may be unstable against one.", "With a gap as narrow as this crystal's, r²SCAN+rVV10 can put the wrong valley lowest, as it does in Ge.", "Through its 4 S, Pd shares edges with 4 Ti. Through its 7 S, Ti shares faces with 2 Ti, and edges with 2 Pd and 2 Ti.", "The strongest bonds, judged by their lengths, form layers, and the shortest contact between those is S–S at 3.18 Å.", "The formation energy is relative to fcc Pd (ferromagnetic in r²SCAN+rVV10, unlike the real metal; the moments lower that metal by about 10 meV per Pd atom), ω-Ti (lower in r²SCAN+rVV10 than its usual form) and orthorhombic S₈.", "No lower state came from starting with parallel or opposed spins.", "The band gap is indirect, from Γ to the zone-boundary point k = (0.5, 0, 0). The least direct gap lies at a point near k = (0.03, −0.38, 0.09). Here k is in the reciprocal axes of the conventional cell.", "At its size, the gap in r²SCAN+rVV10 is typically 20 to 40% too narrow, by our tests, and can be under half the real one."]}, "run_times": {"relaxation_and_ground_state": ["The learned potential PET-MAD, first guess at the structure, which DFT may not use (9 atoms): 17 s on 4 vCPUs (AMD EPYC).", "r²SCAN+rVV10 single point, 3 runs (9 atoms): from 10 s (80 k-points, light settings) to 18 s (56 k-points, spin-polarised) on 4 vCPUs (AMD EPYC), summing to 46 s.", "r²SCAN+rVV10 single point, 3 runs (9 atoms): from 8 s (240 k-points) to 9 s (80 k-points, spin-polarised, light settings) on 16 vCPUs (AMD EPYC), summing to 26 s.", "r²SCAN+rVV10 relaxation, 5 runs (9 atoms): from 7 s (56 k-points, 7 steps) to 33 s (224 k-points, 14 steps) on 16 vCPUs (AMD EPYC), summing to 73 s.", "r²SCAN+rVV10 single point with band energies, 4 runs (9 atoms, 150 k-points): from 7 s (bands at 30 k-points) to 14 s (bands at 410 k-points) on 16 vCPUs (AMD EPYC), summing to 38 s.", "Together these used 41 vCPU-minutes."]}}